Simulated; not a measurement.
{"formula": "BaPdRhO6", "space_group": "P312", "property": "Bader charges", "method": {"name": "r²SCAN, with Bader's analysis of the density", "program": "our DFT code", "known_error": "In our tests on over 100 crystals, our DFT code's and VASP's mean charges of an element differed by 0.01 e in the median, and by about 0.3 e at most, in perchlorates, where our DFT code's match a calculation with all the electrons."}, "notes": ["A Bader charge is not an oxidation state: in a salt it's usually smaller, and in an alloy it also counts how the atoms share the space.", "Our own script averages the atoms' charges, and gives any maximum of the density on a bond between two like atoms of a non-metal or metalloid to those atoms.", "The remaining notes are on the crystal's structure and ground state.", "r²SCAN can choose the wrong magnetic order, or give one to a crystal that really has none."], "caution": "The crystal's structure or ground state is in some doubt; see the notes after the results.", "structure": {"cell": {"a": 5.203, "c": 5.758}, "sites": [["Ba", "1a", 0, 0, 0], ["Pd", "1d", "1/3", "2/3", 0.5], ["Rh", "1f", "2/3", "1/3", 0.5], ["O", "6l", 0.3794, 0.0074, 0.6867]], "relaxed_in": "r²SCAN", "starting_structure": "a calculated one from the Alexandria database"}, "values": {"mean_charges_e": {"Ba": 1.71, "Pd": 1.57, "Rh": 1.93, "O": -0.87}, "mean_basin_volumes_Å3": {"Ba": 25.9, "Pd": 10.9, "Rh": 10.0, "O": 14.6}}, "ground_state": {"method": "r²SCAN", "program": "our DFT code", "energy_above_hull_meV_per_atom": 95, "magnetic_order": "antiferromagnetic"}, "notes_on_the_results": {"notes": ["The remaining notes are on the crystal's structure and ground state.", "Without a U, the gap in r²SCAN of a compound with moments on an open d shell can be several times too narrow.", "The ground state leaves out spin–orbit coupling, which is strong on Rh, and can change or remove the moments, and with them the order and any gap."]}, "run_times": {"this_property": ["Our DFT code, r²SCAN single point with Bader charges (18 atoms, 500 k-points, spin-polarised): 35 s on 16 vCPUs (AMD EPYC)."]}}